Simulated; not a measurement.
{"film": "amorphous Ga–Zn oxide (Ga:Zn = 5:1)", "defect": "one added H", "series": "Added H atoms in amorphous Ga–Zn oxide (Ga:Zn = 5:1), from site to site", "method": "Plane-wave PAW DFT in our DFT code, at the one k-point (¼, ¼, ¼) and at the film's own fixed lattice. r²SCAN found the structures, with the middle of a smooth cutoff at 330 eV in the searches and then at 540 eV. HSE06, DD-PBE0 and HISS are single points at those structures, at 510 eV. DD-PBE0 has 1/ε∞ = 0.309 of exact exchange, by the film's calculated ε∞, and HISS is a double range-separated hybrid. An even number of electrons was relaxed without spin, and then tested for a lower magnetic state in r²SCAN, but in the hybrids only at saddles with a narrow gap. \"HSE06, relaxed\" is no single point, but has each structure converged again in HSE06. At each charge DFT relaxed starting structures about the site, and for a full shell that stayed there a learned potential proposed more. The lowest form at the site was taken, which needn't be the lowest in the cell. Where hops were searched, it then settled, step by step, into any lower minimum that it reaches with its electrons kept, either over less than 0.2 eV or, if that minimum is no hop away, by a way no higher than its lowest hop. Values are for the settled form unless they say otherwise. H was searched throughout one sphere, of radius 3.5 Å about an O, so its forms lie at different places. At +1 it's a hydroxyl. At −1 it was searched as H⁻ on metal, and separately as a hydroxyl beside two electrons that metals trap within 4.2 Å of the H, and a level takes the lower of those in each method unless it says otherwise. That second search mostly began by drawing two metals together as the O between them made way. It had no learned potential, hops or settling, so how fast its form arises is unknown, and charge 0 wasn't started from it. A formation energy has the Fermi level at the conduction edge, counts O from ½O₂ and H from ½H₂ at rest, and has Kumagai and Oba's correction for a charge's images. A level (q/q′) is the Fermi level at which those charges tie. Levels are counted from the same method's conduction edge in the perfect cell, with its atoms at rest, so a negative one is in the gap and a positive one in the band. That edge is at Γ, from a 2×2×2 mesh. Electrons that spread over more than a quarter of the atoms are the band's, and give no value. Atoms' shares and charges, lengths and harmonic wavenumbers are r²SCAN's. A free energy adds the ideal gas and three modes for each atom that comes or goes, and no other change in the film's vibrations or edges. To see whether the glass itself had relaxed, each full shell's form was undone, with any missing O put back in the best of up to 25 holes. A form one hop away wasn't, and may include such a gain. It's the end of one of the lowest few hops, and others may end lower. In, Ga and Zn count as bonded to O within 2.65, 2.35 and 2.5 Å, and to H within 2.45, 2.2 and 2.25. A bond to O is broken or made if it passes that by 0.15 Å on both sides. Coordinates are in Å from the O, the vacant site, the H or the middle of two H.", "film's_making": "The film is modelled by 8 cubic, periodic and stoichiometric cells of 174 atoms, with no surface and no hydrogen of their own. A learned potential cooled each from a melt, at 10 K/ps from 1,900 to 700 K, at no pressure. r²SCAN relaxed the cells to zero pressure, though a cube keeps a shear stress of about 1 GPa, and aged them: it put a vacancy (neutral, and +2) or a proton at each O, or a hydride beside each metal atom, relaxed, undid that and relaxed again, and kept any form that was over 0.04 eV lower with no O–O or metal–metal bond. A wider search can still find lower ones. A sputtered or ALD film isn't made so, and its structure may differ.", "known_errors": "At 34 sites r²SCAN's search was repeated with twice the effort and another seed. Of their 60 forms, 49 kept their energy within 0.05 eV. Seven came out lower, by up to 0.4 eV (about 30% of r²SCAN's gap), and four higher, by up to 0.75. Forms in five compositions were relaxed again in cells eight times as large, in r²SCAN at the lower cutoff and with no new search. Some bare vacancies then gave their electrons to the band, and fell by 0.4 to 1.5 eV (30% of r²SCAN's gap or more), so the small cell can hold forms that a film wouldn't. They were all three neutral ones whose filled level lay within 0.3 eV of the conduction edge, three of 13 from there to 0.7, and seven of nine at +1 within 0.6, but none of 13 deeper forms. With electrons kept at the defect, 39 levels moved by 0.05 eV (root mean square; 4% of that gap), and 81 formation energies by 0.06, but 20 others, in which more than five atoms move over 0.5 Å, by 0.18 (15%). At the same structures, 16 r²SCAN levels differed in VASP by 0.04 eV, and 40 formation energies by 0.07 (root mean squares; 3 and 5% of the gap). From each method's conduction edge, 29 levels lay on average 0.57 eV higher in r²SCAN than in the RPA with G₀W₀'s edge, and 0.40 higher in HSE06 (19 and 14% of G₀W₀'s gap). DD-PBE0's and HISS's differed from the RPA's by 2 and 5% of it (root mean squares), though their gaps are 17% wider. Those tests were made before the hydroxyl was searched at −1. With about twice the starts its energy stayed within 0.05 eV at 17 of 24 sites, fell at six, by up to 0.3 eV (about 25% of r²SCAN's gap), and rose at one, by 0.4. A site then also starts from the whole cell's other minima, which lowered about one in eight, by a median of 0.3 eV and up to 1.2. Others may be missed by as much. In cells eight times as large, 20 forms with two electrons trapped beside one H were relaxed again too. Five of the nine whose filled level lay over r²SCAN's conduction edge or within 0.3 eV of it gave them to the band, but none of 11 deeper ones. With their electrons kept, their levels moved by 0.05 eV (root mean square; 3% of r²SCAN's gap). With the hydroxyl, 13 r²SCAN levels differed in VASP by 0.02 eV (2% of the gap), and 11 lay on average 0.57 eV over the RPA's, HSE06's 0.36 over, DD-PBE0's 0.04 under and HISS's 0.06 over (19, 12, 1 and 2% of G₀W₀'s gap). The correction for images puts its whole charge at the H, which by a model of two point charges lowers its level by about 0.02 eV.", "lab_check": "We found no measured thermodynamic level or formation energy of this defect in an amorphous film, so those and their trends with composition are unchecked. r²SCAN and HSE06 make H a shallow donor in crystalline ZnO, In₂O₃ and β-Ga₂O₃, as H or muonium is observed to be, while DD-PBE0 and HISS put its (+1/−1) level 0.3 eV under β-Ga₂O₃'s conduction edge. In dense amorphous InGaZnO₄ each method makes the lowest H⁺ stabler than the lowest H⁻ up to the conduction edge, in all eight cells, and in HSE06 no neutral atom was stable at any of 58 sites, as measured carriers and muons imply. A hydroxyl beside two trapped electrons, which was searched after that check, is stabler than the cell's lowest H⁺ at the edge in one of them in DD-PBE0 and HISS, and in none in r²SCAN or HSE06. With no bar set, H⁻'s filled level there (at the 50 or so sites where it stood out from the valence band) was on average 27% shallower in HSE06 than a measured state that grows with H but may be OH's, and 3 to 6% deeper in HISS and DD-PBE0. Five of hydrogen's harmonic wavenumbers in crystalline ZnO and In₂O₃ were 5.3% from measured ones in r²SCAN (root mean square, with the stretches' anharmonicity taken out), which just misses our bar of 5%. HSE06's gap of amorphous InGaZnO₄ is 21% under measured ones, and DD-PBE0's and HISS's are 8 to 9% over.", "cell": {"atoms": "Ga60 Zn12 O102", "side_Å": 12.89, "film's_density_g/cm³": 5.2}, "site": "cell 2, site 115, an O that was chosen at random, apart from its cell's others", "cell's_gap_eV": {"r²SCAN": 2.14, "HSE06": 3.33, "DD-PBE0": 4.63, "HISS": 4.25, "HSE06, relaxed": 3.37}, "calculated_static_permittivity_in_the_correction": 11.0, "charges": [{"charge": "+1", "starting_structures": "62, of which 17 went to another place or bonding", "hydrogen_is": "a hydroxyl", "hydrogen": [{"nearest_O_Å": 0.979, "next_O_Å": 1.9, "between_those_O_Å": 2.88, "nearest_O's_metals": "Ga at 1.82 Å (4 O), Ga at 1.97 Å (6 O)", "Bader_charge_e": 0.61}], "from_the_chosen_site_Å": 2.53, "film's_change": {"furthest_move": "O by 1.13 Å", "move_over_0.5_Å": "7 O, 2 Ga and 3 Zn", "bonds_broken": "8 Ga–O and 2 Zn–O", "bonds_made": "7 Ga–O and 2 Zn–O"}, "atoms_within_3.5_Å_xyz": "H 0.00 0.00 0.00; O -0.96 -0.09 -0.17; O 1.89 0.06 0.15; Ga -1.76 -0.15 1.46; O -0.19 -0.96 2.10; O 0.24 0.33 -2.28; Ga -1.31 1.31 -1.51; Ga 1.72 1.36 -1.13; Ga 0.38 -2.29 0.93; O 0.29 2.43 -0.70; O 0.58 -2.51 -0.89; Ga 0.39 -1.62 -2.60; O 0.72 2.37 2.24; O -2.59 2.12 -0.32; Zn 2.38 1.53 1.83; Ga 3.16 -1.05 0.87", "H's_wavenumbers_cm⁻¹": [3433, 1225, 811], "formation_energy_eV": {"r²SCAN": -0.23, "HSE06": -0.02, "DD-PBE0": 0.46, "HISS": 0.18, "HSE06, relaxed": 0.01}, "of_which_the_images'_correction_in_r²SCAN_eV": 0.12}, {"charge": "0", "searched_without": "any start from the hydroxyl beside trapped electrons, which with one electron may be a form too, and the lowest", "starting_structures": "2, of which 1 trapped their charge elsewhere in the film and 1 gave electrons to the conduction band", "no_form": "r²SCAN found none here, and the hybrids weren't tried."}, {"charge": "−1", "searched_as": "H⁻ on metal", "starting_structures": "45, of which 11 went to another place or bonding and 2 gave electrons to the conduction band", "hydrogen_is": "H on metal", "hydrogen": [{"nearest_O_Å": 2.408, "its_metals": "Ga at 1.54 Å (3 O), Ga at 1.81 Å (5 O)", "Bader_charge_e": -0.43}], "from_the_chosen_site_Å": 2.57, "film's_change": {"furthest_move": "O by 1.26 Å", "move_over_0.5_Å": "6 O and 1 Ga", "bonds_broken": "4 Ga–O", "bonds_made": "3 Ga–O and 1 Zn–O"}, "atoms_within_3.5_Å_xyz": "H 0.00 0.00 0.00; Ga -0.59 -0.61 1.28; Ga -0.24 1.00 -1.49; O -1.56 1.79 -0.37; O -0.14 -2.44 -0.51; O 1.18 -0.18 -2.20; O 1.34 2.02 -0.67; O 0.90 -1.47 1.99; O -1.68 -0.28 -2.11; O -0.97 0.72 2.53; Ga 0.80 -2.02 -2.04; O -1.89 -1.98 1.23; O 3.02 -0.32 0.31; Ga 2.82 0.96 -0.93; Ga 1.39 -2.81 0.66; Zn -2.51 -1.77 -1.20; Ga 1.40 3.08 0.83", "H's_wavenumbers_cm⁻¹": [2118, 876, 627], "highest_filled_Kohn–Sham_level_with_over_8%_on_H,_where_near_or_over_the_valence_edge_eV": {"HISS": -4.15}, "formation_energy_eV": {"r²SCAN": 0.82, "HSE06": 0.59, "DD-PBE0": 0.02, "HISS": 0.16, "HSE06, relaxed": 0.56}, "of_which_the_images'_correction_in_r²SCAN_eV": 0.17}, {"charge": "−1", "searched_as": "a hydroxyl beside two trapped electrons", "starting_structures": "83, of which 7 gave electrons to the conduction band, 27 went to another place or bonding and 3 trapped their charge elsewhere in the film", "hydrogen_is": "a hydroxyl", "hydrogen": [{"nearest_O_Å": 0.969, "next_O_Å": 1.99, "between_those_O_Å": 2.52, "nearest_O's_metals": "Ga at 1.96 Å (5 O), Ga at 1.98 Å (5 O)", "Bader_charge_e": 0.58}], "trapped_electrons": {"of_the_highest_filled_level": "Ga with 3 O has 22% (and gains 0.71 e), Ga with 3 O has 17% (and gains 0.51 e)", "closest_of_those_metals": "Ga–Ga at 2.41 Å, against 3.10 in the perfect film"}, "from_the_chosen_site_Å": 1.7, "film's_change": {"furthest_move": "O by 1.64 Å", "move_over_0.5_Å": "5 O, 3 Zn and 2 Ga", "bonds_broken": "8 Ga–O and 3 Zn–O", "bonds_made": "5 Ga–O and 2 Zn–O"}, "atoms_within_3.5_Å_xyz": "H 0.00 0.00 0.00; O 0.12 0.78 0.56; O -0.04 -1.68 1.07; Ga 0.25 -0.15 2.28; O -1.81 -0.99 -1.11; Ga 0.83 2.16 -0.66; Ga -2.15 0.88 -0.66; O -0.70 1.68 -1.69; O 2.54 1.28 -0.29; Ga -1.45 -2.49 -0.04; Ga 1.45 -2.59 0.51; O 0.28 -1.33 -2.92; Ga -2.71 0.56 1.66; O -1.45 0.09 2.97; Ga 3.15 -0.26 -1.07; O 1.32 1.30 2.78; O 2.54 -2.00 -0.85; Zn 2.87 0.92 1.60; Ga -1.56 -1.04 -2.95", "H's_wavenumbers_cm⁻¹": [3657, 1015, 749], "trapped_electrons'_Kohn–Sham_level_eV": {"r²SCAN": -1.26, "HSE06": -2.05, "DD-PBE0": -3.23, "HISS": -2.74, "HSE06, relaxed": -2.03}, "formation_energy_eV": {"r²SCAN": 0.97, "HSE06": 0.69, "DD-PBE0": 0.15, "HISS": 0.31, "HSE06, relaxed": 0.67}, "of_which_the_images'_correction_in_r²SCAN_eV": 0.16, "relaxed_at_+1,_in_r²SCAN_at_the_lower_cutoff": {"over_the_form_given_at_+1_eV": 0.69, "film's_furthest_atom_from_its_first_place_Å": 0.82}}], "level_(+1/−1)_from_the_conduction_edge_eV": {"r²SCAN": 0.52, "HSE06": 0.3, "DD-PBE0": -0.22, "HISS": -0.01, "HSE06, relaxed": 0.28}, "that_level_with_each_form_at_−1_eV": {"searched as H⁻ on metal": {"r²SCAN": 0.52, "HSE06": 0.3, "DD-PBE0": -0.22, "HISS": -0.01, "HSE06, relaxed": 0.28}, "searched as a hydroxyl beside two trapped electrons": {"r²SCAN": 0.6, "HSE06": 0.35, "DD-PBE0": -0.16, "HISS": 0.07, "HSE06, relaxed": 0.33}}, "stable_charge_at_the_conduction_edge,_before_any_hop": {"r²SCAN": "+1", "HSE06": "+1", "DD-PBE0": "−1", "HISS": "−1", "HSE06, relaxed": "+1"}, "those_methods_agree_on_it": false, "notes": ["In the second form at −1, a start whose charge was trapped further off, and so doesn't count as this defect's, lay 0.2 eV lower in the search."], "note_on_the_runs": "A run of rough relaxations has up to four, with the time of all and the steps of the longest.", "run_times": ["rough r²SCAN relaxations of a search, in our DFT code, 57 runs (174 to 175 atoms): 88 to 2,734 s each on 4 vCPUs (AMD EPYC, Intel Xeon).", "relaxations with a learned potential, and not DFT, 2 runs (175 atoms): 6 to 7 s each on one shared H100.", "r²SCAN relaxation and single point, in our DFT code, 7 runs (174 to 175 atoms): 154 to 573 s each on 8 vCPUs (AMD EPYC, Intel Xeon).", "single points in HSE06, DD-PBE0, HISS, with the search for lower states, in our DFT code, 3 runs (175 atoms): 45 to 72 s each on one H100.", "HSE06 relaxation and single point, in our DFT code, 3 runs (175 atoms): 22 to 23 s each on one H100.", "r²SCAN force constants by finite differences, in our DFT code, 3 runs (175 atoms): 389 to 1,191 s each on 8 vCPUs (Intel Xeon).", "the molecule H₂ in each method, in our DFT code (2 atoms): 41 s on one H200.", "single points in HSE06, DD-PBE0, HISS, with the search for lower states, in our DFT code (174 atoms): 733 s on 16 vCPUs (AMD EPYC).", "HSE06 relaxation and single point, in our DFT code (174 atoms): 529 s on 16 vCPUs (Intel Xeon).", "single points in r²SCAN, HSE06, DD-PBE0, HISS, with the search for lower states, in our DFT code (174 atoms): 7,914 s on 32 vCPUs (Intel Xeon).", "single points in HSE06, with the search for lower states, in our DFT code (174 atoms): 40 s on one H100."]}